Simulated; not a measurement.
{"formula": "Pr4Mn2As5", "space_group": "P-3m1", "property": "orbital make-up of the electronic states", "method": {"name": "r²SCAN, with Löwdin's projections of the states", "program": "our DFT code", "known_error": "In our tests on 61 crystals, our DFT code and VASP agreed within 0.05 eV on a centre and 1 point on a share nine times in ten, but another choice of orbitals often changes a share by 10 to 60% of itself, and typically moves a centre by 0.1 eV, or by 0.3 for an early metal's d and 0.7 for a metal's p."}, "notes": ["Our DFT code projects the states on free atoms' orbitals, made orthogonal by Löwdin's method, and our own script averages over energy, so counts and shares are approximate.", "A shell's centre is the mean energy of the middle 80% of its filled states, over all its element's atoms, and its marks are the means around their 10% and 90% points. Its count includes its share of the bonds, so a formally empty shell has one too.", "Energies are from the Fermi level, and states are counted down to −12 eV, or −17 for Pr 5d, As 4s and As 4p. A shell may have gaps between its marks, so its centre is a mean and needn't be a level. Weight in a distant band can pull a mark far out, and the centre too.", "Densities of states are of both spins, and are converged to about 5%, except beside narrow peaks and in dips. Those at the Fermi level are averaged over about 0.1 eV, so beside a steep edge they take in its tail.", "The rest of the states lies in shells that aren't named, such as most elements' outer s, or in no orbital, as between the atoms. Most metals' empty p shells aren't projected on, so their neighbours' counts and shares take in part of that weight.", "The d shell of Pr is wide enough to take in part of the neighbours' states, so its weight in the filled states and at the Fermi level can be too high.", "The remaining notes are on the crystal's structure and ground state.", "Pr is calculated as trivalent, with its 4f electrons held in the core, so their moment and levels are left out. Its PAW file is pslibrary's, regenerated with an added f projector that was set by agreement with VASP.", "r²SCAN can give a metal moments that are too large, or that the real one lacks, and can choose the wrong order."], "structure": {"cell": {"a": 4.282, "c": 17.558}, "sites": [["Pr", "2c", 0, 0, 0.2965], ["Pr", "2d", "1/3", "2/3", 0.099], ["Mn", "2d", "1/3", "2/3", 0.5489], ["As", "1a", 0, 0, 0], ["As", "2d", "1/3", "2/3", 0.4057], ["As", "2d", "1/3", "2/3", 0.7987]], "relaxed_in": "r²SCAN", "starting_structure": "a calculated one from the Materials Project"}, "values": {"filled_shells": {"Pr 5d": {"electrons_per_atom": 2.1, "centre_eV": null, "lower_mark_eV": null, "upper_mark_eV": -1.1}, "Mn 3d": {"electrons_per_atom": 5.5, "centre_eV": -3.87, "lower_mark_eV": -5.0, "upper_mark_eV": -2.0}, "As 4s": {"electrons_per_atom": 1.6, "centre_eV": -10.92, "lower_mark_eV": -11.9, "upper_mark_eV": -9.6}, "As 4p": {"electrons_per_atom": 4.0, "centre_eV": -2.84, "lower_mark_eV": -4.8, "upper_mark_eV": -1.6}}, "states_at_the_fermi_level_per_eV_per_atom": 0.27, "mean_states_per_eV_per_atom_in_ranges_from_the_fermi_level": {"−1.5 to 0 eV": 0.2, "−0.3 to 0 eV": 0.17, "0 to 0.3 eV": 0.39, "0 to 1.5 eV": 0.59}, "shares_at_the_fermi_level_percent": {"Pr 5d": 51, "Mn 3d": 30, "As 4p": 11, "the rest": 8}, "states_at_the_fermi_level_per_eV_per_atom_of_its_element": {"Pr 5d": 0.37, "Mn 3d": 0.44, "As 4s": 0.001, "As 4p": 0.064}}, "ground_state": {"method": "r²SCAN", "program": "our DFT code", "energy_above_hull_meV_per_atom": 0, "magnetic_order_without_4f_moments": "antiferromagnetic"}, "notes_on_the_results": {"notes": ["Part of Pr 5d lies far down, among the s bands, which pull its lower mark down to −8.4 eV, and can pull its centre too, which comes out at −2.87 eV, so neither is given as a value.", "Within 1.5 eV of the Fermi level the density of states, per eV and atom and averaged over about 0.1 eV, is highest (0.92) at +1.25 eV. Within 1.5 eV of the Fermi level it is lowest (0.069) at −0.85 eV."]}, "run_times": {"this_property": ["Our DFT code, r²SCAN single point with density of states (11 atoms, 300 k-points, 1,296-point k-mesh for the density of states, spin-polarised): 2.0 min on 16 vCPUs (AMD EPYC)."]}}